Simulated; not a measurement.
{"material": "amorphous B₅₉N₄₁ at 3.317 g/cm³", "family": "covalent amorphous films", "design": {"base": "B", "second": "N", "second_percent": 41, "third": null, "third_percent": 0, "fourth": null, "fourth_percent": 0, "packing": 98}, "nominal_atomic_percent": {"B": 59.0, "N": 41.0}, "method": "One cell of this glass, which learned potentials quenched from the melt and DFT then relaxed. One cell's values scatter about the glass's. Springs hindered gas molecules from forming while it was hot, and where there is Si they also hinder any O from bonding to C or H. The density is an input. So fast a quench leaves far more dangling bonds than a real film has, and the composition may really crystallise or unmix. VASP then calculated the cells in r²SCAN+rVV10 at one k-point, without spin. A cell counts as relaxed if no force is over 0.15 eV/Å. A learned potential proposes how the ions follow a strain or a field, and directions in which it slides are pinned. That can leave one cell's modulus a fifth too high. The moduli are Voigt's averages, an upper bound. Neighbours are counted within 0.4 Å of the sum of their covalent radii but not across four-membered rings, and their means are over the atoms other than hydrogen. The mean bond length averages each kind of bond's median, and leaves out bonds to hydrogen. The formation energy is from the elements' crystals and molecules, whose runs had their own cutoff and k-meshes, with no correction. The electrons' responses are plain r²SCAN's. The spectrum is of independent electrons on a finer mesh, with the empty bands raised by HSE06's shift. The index is at 633 nm, from ε∞ in a finite field, with that spectrum's dispersion. A defect's absorption can pull a cell's index below √ε∞.", "check_against_measurements": {"summary": "Against measurements on deposited films, at their measured densities, this method's mean error, and its root-mean-square error in a change, were: Young's modulus 15% high and 31% (9 cases, and 4 with no value); index 31% high and 76% (10 cases, and 7 with no value); dielectric constant κ 4% low and 23% (13 cases, and 1 with no value). Over amorphous materials of all sorts, they were 1% high and 2% for 50 bond lengths, and 1% high and 13% for 53 coordination numbers. The index did no better than predicting no change. No formation energy or thermal conductivity was compared.", "properties": {"Young's modulus": {"bar": "missed, with an error in a change of 31%, against a bar of 22% and 143% for predicting no change", "least_change_taken_as_resolved": "37%"}, "dielectric constant κ": {"bar": "missed, with an error in a change of 23%, against a bar of 15% and 40% for predicting no change", "least_change_taken_as_resolved": "27%"}, "mean bond length": {"bar": "missed, with an error in a change of 2.7% among films, against a bar of 2% and 22% for predicting no change", "least_change_taken_as_resolved": "4%"}, "mean coordination number": {"bar": "missed, with an error in a change of 13% (15% among films), against a bar of 10% and 69% for predicting no change", "least_change_taken_as_resolved": "17%"}}, "failed": {"refractive index": "an error in a change of 76%, against a bar of 3.5% and 18% for predicting no change"}}, "atoms_in_the_cell": {"B": 59, "N": 41}, "density_g_per_cm3": 3.317, "youngs_modulus_gpa": 672.691, "mean_coordination": 4.22, "mean_bond_length_angstrom": 1.594, "formation_energy_ev_per_atom": -0.637, "pressure_gpa": 21.829, "bulk_modulus_gpa": 386.73, "shear_modulus_gpa": 277.95, "failures": [], "structure_from_the_learned_potential": {"cubic_cell_side_angstrom": 8.466, "positions_angstrom": {"B": [[1.352, 1.695, 6.718], [7.67, 4.812, 0.508], [5.666, 3.021, 5.938], [3.439, 8.124, 3.801], [2.042, 4.049, 6.583], [4.467, 0.468, 0.258], [4.535, 3.031, 4.594], [3.501, 5.304, 1.676], [8.042, 0.936, 8.263], [3.516, 4.47, 4.852], [6.157, 1.111, 0.818], [2.917, 2.442, 4.95], [3.816, 4.402, 0.311], [7.041, 6.311, 0.24], [5.519, 7.645, 5.023], [2.354, 3.098, 2.626], [7.533, 8.05, 3.936], [5.303, 1.054, 4.079], [3.442, 0.307, 6.25], [0.981, 8.167, 2.622], [5.084, 7.017, 7.239], [1.336, 6.164, 1.077], [1.159, 3.606, 0.176], [2.797, 7.565, 1.349], [2.865, 5.993, 7.844], [8.162, 3.072, 2.144], [6.546, 5.366, 6.026], [2.891, 1.043, 2.761], [1.274, 4.004, 3.851], [2.744, 6.428, 5.964], [8.233, 5.725, 4.952], [3.731, 2.365, 7.444], [4.404, 6.634, 3.872], [7.454, 1.256, 5.7], [7.462, 7.312, 1.489], [2.035, 6.269, 3.61], [7.507, 7.575, 6.52], [4.204, 3.834, 3.062], [7.434, 1.305, 2.071], [1.324, 7.836, 7.613], [5.579, 1.543, 2.37], [0.476, 5.691, 7.31], [5.832, 3.565, 7.895], [5.706, 2.894, 3.372], [5.736, 0.938, 7.487], [7.428, 2.282, 0.494], [7.118, 3.468, 4.274], [8.0, 3.544, 6.755], [4.389, 0.336, 2.579], [3.968, 2.082, 1.812], [5.849, 4.234, 1.962], [6.005, 6.117, 3.711], [1.94, 1.372, 0.674], [8.162, 5.839, 2.719], [4.885, 5.51, 2.573], [4.232, 4.708, 6.449], [0.659, 1.697, 4.015], [4.92, 6.585, 1.218], [1.134, 8.102, 5.175]], "N": [[1.862, 5.506, 6.803], [2.442, 6.154, 2.126], [0.752, 5.435, 3.817], [6.496, 0.379, 4.654], [6.166, 6.876, 6.207], [7.282, 3.554, 8.144], [5.624, 4.398, 6.628], [2.168, 7.804, 6.244], [5.131, 3.952, 0.644], [4.254, 7.925, 1.36], [0.732, 4.996, 0.275], [0.376, 6.935, 1.852], [7.379, 0.223, 0.985], [3.188, 5.94, 4.564], [3.494, 1.664, 0.369], [2.171, 1.887, 3.71], [2.013, 0.335, 1.765], [1.096, 0.826, 7.962], [0.974, 3.13, 7.185], [4.524, 8.429, 7.322], [2.199, 7.049, 0.106], [2.857, 1.693, 6.343], [8.452, 7.044, 7.537], [8.268, 7.316, 5.145], [3.937, 6.148, 6.878], [6.816, 5.111, 4.542], [7.036, 6.93, 2.984], [8.379, 0.636, 3.152], [8.045, 5.016, 6.347], [1.49, 2.777, 1.3], [5.668, 6.546, 0.018], [0.054, 3.06, 3.638], [2.171, 3.762, 5.113], [7.159, 0.568, 7.009], [3.36, 3.807, 7.435], [7.477, 4.478, 1.954], [5.222, 2.284, 7.167], [1.848, 7.761, 3.858], [0.552, 1.144, 5.445], [4.233, 0.144, 4.991], [7.15, 2.758, 5.671]]}}, "structure_relaxed_by_dft": {"cubic_cell_side_angstrom": 8.466, "positions_angstrom": {"B": [[1.381, 1.699, 6.687], [7.723, 4.804, 0.58], [5.64, 3.039, 5.934], [3.406, 8.133, 3.79], [2.044, 4.025, 6.557], [4.499, 0.397, 0.237], [4.633, 2.965, 4.569], [3.41, 5.066, 1.879], [8.088, 0.951, 8.265], [3.544, 4.494, 4.886], [6.166, 1.057, 0.805], [2.965, 2.451, 4.87], [3.821, 4.321, 0.388], [7.182, 6.374, 0.058], [5.531, 7.658, 5.023], [2.088, 3.164, 2.564], [7.537, 8.108, 3.946], [5.259, 1.108, 4.115], [3.453, 0.312, 6.241], [0.999, 8.198, 2.613], [5.102, 7.034, 7.242], [1.333, 6.111, 1.097], [1.16, 3.54, 0.161], [2.804, 7.49, 1.352], [2.802, 6.024, 7.766], [7.576, 3.15, 2.543], [6.52, 5.37, 6.021], [2.944, 1.026, 2.721], [1.254, 4.04, 3.814], [2.748, 6.438, 5.945], [8.214, 5.742, 4.968], [3.763, 2.357, 7.438], [4.354, 6.67, 3.85], [7.458, 1.272, 5.705], [7.493, 7.37, 1.585], [2.009, 6.274, 3.63], [7.477, 7.587, 6.496], [4.344, 3.929, 3.088], [7.353, 1.311, 2.085], [1.337, 7.832, 7.618], [5.618, 1.355, 2.398], [0.47, 5.653, 7.305], [5.846, 3.584, 7.903], [5.713, 2.821, 3.219], [5.757, 0.95, 7.492], [7.392, 2.284, 0.511], [7.138, 3.498, 4.357], [7.999, 3.543, 6.772], [4.399, 0.204, 2.564], [4.133, 1.931, 1.769], [5.846, 4.414, 1.898], [5.965, 6.161, 3.724], [2.016, 1.352, 0.652], [8.143, 5.862, 2.758], [4.863, 5.551, 2.588], [4.208, 4.696, 6.46], [0.674, 1.715, 4.004], [5.004, 6.503, 1.214], [1.124, 8.117, 5.178]], "N": [[1.839, 5.496, 6.765], [2.416, 6.094, 2.157], [0.72, 5.462, 3.85], [6.485, 0.42, 4.671], [6.147, 6.88, 6.186], [7.295, 3.57, 8.179], [5.614, 4.416, 6.634], [2.153, 7.792, 6.25], [5.176, 4.017, 0.63], [4.264, 7.807, 1.306], [0.733, 4.959, 0.294], [0.367, 6.901, 1.854], [7.412, 0.171, 0.94], [3.187, 5.954, 4.565], [3.555, 1.603, 0.345], [2.193, 1.936, 3.606], [2.052, 0.29, 1.739], [1.131, 0.813, 7.941], [0.972, 3.117, 7.159], [4.552, 8.43, 7.296], [2.168, 6.996, 0.12], [2.887, 1.697, 6.304], [8.349, 6.991, 7.572], [8.257, 7.33, 5.161], [3.942, 6.152, 6.938], [6.783, 5.124, 4.537], [7.02, 6.968, 2.998], [8.383, 0.658, 3.131], [8.023, 5.008, 6.346], [1.595, 2.728, 1.202], [5.798, 6.564, 0.01], [0.036, 3.098, 3.726], [2.201, 3.766, 5.078], [7.185, 0.575, 7.003], [3.352, 3.801, 7.473], [7.405, 4.569, 2.014], [5.249, 2.299, 7.187], [1.841, 7.776, 3.857], [0.57, 1.154, 5.428], [4.232, 0.117, 4.977], [7.136, 2.759, 5.695]]}}, "run_times": ["melt and quenches on learned NEPs in LAMMPS, and an anneal on PET-MAD-S 1.6, 6 runs (100 atoms): 5,653 to 6,043 s each on 4 vCPUs (AMD EPYC).", "r²SCAN+rVV10 relaxation in VASP, 5 runs (100 atoms): 535 to 827 s each on 16 vCPUs (AMD EPYC, Intel Xeon).", "r²SCAN response to a field in VASP, 3 runs (100 atoms): 504 to 991 s each on 16 vCPUs (AMD EPYC).", "r²SCAN+rVV10 force constants in VASP, with no result: 211 s on 16 vCPUs (Intel Xeon).", "r²SCAN+rVV10 elastic constants in VASP, 5 runs (100 atoms): 571 to 1,517 s each on 16 vCPUs (AMD EPYC, Intel Xeon).", "HSE06 levels in VASP, 4 runs (100 atoms): 44 to 72 s each on 16 vCPUs (AMD EPYC, Intel Xeon).", "r²SCAN optical spectrum in VASP, 4 runs (100 atoms): 119 to 255 s each on 16 vCPUs (AMD EPYC, Intel Xeon).", "r²SCAN response to a field in VASP, with no result: 1,116 s on 16 vCPUs (Intel Xeon).", "r²SCAN+rVV10 force constants in VASP, 2 runs (100 atoms): 379 to 518 s each on 16 vCPUs (AMD EPYC, Intel Xeon)."]}